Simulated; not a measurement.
{"formula": "Ti2AlC", "space_group": "R-3m", "property": "shifts of the vibrations at Γ with pressure", "method": {"name": "harmonic modes at Γ, from force constants by perturbation theory in r²SCAN, in cells with 2% less and more volume, with the shape and atoms relaxed", "program": "The DFT code, with our own scripts for the modes and their slopes", "known_error": "In our only test on a metal, Sb, the slope was nearly twice the measured one, while in 14 insulators without moments, half of 62 measured slopes, all under 10 cm⁻¹ per GPa, were met within 0.4."}, "notes": ["A Grüneisen parameter is −d ln ν/d ln V, and a slope is that times the frequency over the bulk modulus, both at zero pressure and 0 K.", "In our tests on 20 non-magnetic metals in r²SCAN, 1.5 times the k-points along each axis changed the highest line's Grüneisen parameter by 3% or less in 18, and by 10 and 14% in the other two.", "In our tests, two codes' Grüneisen parameters differed by up to 0.15 for lines above 170 cm⁻¹, and mostly by up to 0.4 for those from 90 to 150, and none under 90 was compared.", "The k-points can move a metal's low modes far: in our tests a denser mesh raised one by half in one metal, and made a large imaginary one real in another."], "caution": "Some of these results are doubtful; see the notes after them.", "structure": {"cell": {"a": 3.056, "c": 20.656}, "sites": [["Ti", "6c", 0, 0, 0.2221], ["Al", "3a", 0, 0, 0], ["C", "3b", 0, 0, 0.5]], "relaxed_in": "r²SCAN", "starting_structure": "a calculated one from the Alexandria database"}, "values": {"highest_mode_slope_cm-1_per_GPa": 4.2, "highest_mode_gruneisen_parameter": 0.91, "least_gruneisen_parameter_of_modes_from_50_cm-1": 0.74, "modes": [{"frequency_cm-1": 182, "symmetry": "Eu", "allowed_in": "infrared", "gruneisen_parameter": 1.87, "slope_cm-1_per_GPa": 2.4, "kinetic_energy_and_motion": "Al 80%, Ti 18%"}, {"frequency_cm-1": 261, "symmetry": "Eg", "allowed_in": "Raman", "gruneisen_parameter": 0.89, "slope_cm-1_per_GPa": 1.6, "kinetic_energy_and_motion": "Ti 100%"}, {"frequency_cm-1": 313, "symmetry": "A2u", "allowed_in": "infrared", "gruneisen_parameter": 2.21, "slope_cm-1_per_GPa": 4.9, "kinetic_energy_and_motion": "Al 80%, Ti 19%"}, {"frequency_cm-1": 363, "symmetry": "A1g", "allowed_in": "Raman", "gruneisen_parameter": 0.74, "slope_cm-1_per_GPa": 1.9, "kinetic_energy_and_motion": "Ti 100%"}, {"frequency_cm-1": 604, "symmetry": "A2u", "allowed_in": "infrared", "gruneisen_parameter": 0.92, "slope_cm-1_per_GPa": 3.9, "kinetic_energy_and_motion": "C 90%; stretches Ti–C"}, {"frequency_cm-1": 652, "symmetry": "Eu", "allowed_in": "infrared", "gruneisen_parameter": 0.91, "slope_cm-1_per_GPa": 4.2, "kinetic_energy_and_motion": "C 89%; stretches Ti–C"}], "bulk_modulus_GPa": 142, "percent_change_of_axes_for_1_percent_of_volume": {"a": 0.32, "c": 0.37}}, "measured": ["Measured on Ti2AlC (P63/mmc): bulk modulus 144 GPa (polycrystal, ultrasonic speeds of sound).", "Measured on Ti2AlC (MAX phase, P63/mmc): bulk modulus 144 GPa."], "ground_state": {"method": "r²SCAN", "program": "dft", "energy_above_hull_meV_per_atom": 47, "magnetic_order": "none"}, "notes_on_the_results": {"notes": ["If it's really a metal, free electrons largely hide the infrared lines.", "A separate calculation of its harmonic spectrum, by frozen waves, found no imaginary mode at its own wavevectors.", "The remaining notes are on the crystal's structure and ground state.", "The crystal lies 47 meV per atom above another structure of this formula, one from the Materials Project in space group P6_3/mmc."]}, "run_times": {"this_property": ["r²SCAN relaxation in a fixed cell, 5 runs (4 atoms, 4,624 k-points): from 6 s (1 step) to 27 s (3 steps) on 16 vCPUs, summing to 62 s.", "r²SCAN DFPT Γ-point phonons with their ground state, 3 runs (4 atoms, 4,624 k-points): 14 to 19 min each on 16 vCPUs (Intel Xeon), summing to 51 min.", "Together these used 14 vCPU-hours."]}}